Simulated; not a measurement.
{"formula": "Ca2Ni4CuGe3", "space_group": "P-4m2", "property": "electric field gradients and quadrupole couplings", "method": {"name": "r²SCAN", "program": "our DFT code", "known_error": "In our tests on 74 crystals, 83 quadrupole couplings of various elements lay typically 10% from the measured ones, and within 25% four times in five, though small ones can be far off."}, "notes": ["The gradients are for atoms at rest. Vzz is the tensor's principal value of largest size. A coupling is the size of eQVzz/h, for the isotope's tabulated quadrupole moment Q (Stone, IAEA, INDC(NDS)-0833, 2021). A site's number counts its element's sites in the structure's order."], "caution": "Some of these results are doubtful; see the notes after them.", "structure": {"cell": {"a": 4.04, "c": 9.698}, "sites": [["Ca", "2g", 0, 0.5, 0.2528], ["Ni", "1a", 0, 0, 0], ["Ni", "1b", 0.5, 0.5, 0], ["Ni", "2g", 0, 0.5, 0.6302], ["Cu", "1c", 0.5, 0.5, 0.5], ["Ge", "1d", 0, 0, 0.5], ["Ge", "2g", 0, 0.5, 0.8726]], "relaxed_in": "r²SCAN", "starting_structure": "a calculated one from the Alexandria database"}, "values": {"sites": {"Ca": {"Vzz_1e21_V_per_m2": 0.49, "asymmetry": 0.12, "isotope": "43Ca", "quadrupole_coupling_size_MHz": 0.483, "highest_NQR_line_MHz": 0.103}, "Ni1": {"Vzz_1e21_V_per_m2": 0.2, "asymmetry": 0.0, "isotope": "61Ni", "quadrupole_coupling_size_MHz": 0.77, "highest_NQR_line_MHz": 0.385}, "Ni2": {"Vzz_1e21_V_per_m2": 0.4, "asymmetry": 0.0, "isotope": "61Ni", "quadrupole_coupling_size_MHz": 1.58, "highest_NQR_line_MHz": 0.788}, "Ni3": {"Vzz_1e21_V_per_m2": 0.36, "asymmetry": 0.14, "isotope": "61Ni", "quadrupole_coupling_size_MHz": 1.4, "highest_NQR_line_MHz": 0.701}, "Cu": {"Vzz_1e21_V_per_m2": 1.49, "asymmetry": 0.0, "Vzz_axis": "along c", "isotope": "63Cu", "quadrupole_coupling_size_MHz": 7.94, "highest_NQR_line_MHz": 3.97}, "Ge1": {"Vzz_1e21_V_per_m2": -5.31, "asymmetry": 0.0, "isotope": "73Ge", "quadrupole_coupling_size_MHz": 25.2, "highest_NQR_line_MHz": 4.2}, "Ge2": {"Vzz_1e21_V_per_m2": -1.21, "asymmetry": 0.43, "isotope": "73Ge", "quadrupole_coupling_size_MHz": 5.72, "highest_NQR_line_MHz": 0.94}}}, "ground_state": {"method": "r²SCAN", "program": "our DFT code", "energy_above_hull_meV_per_atom": 24, "magnetic_order": "none"}, "notes_on_the_results": {"notes": ["By Löwdin's projections, Cu's d orbitals hold 9.74 electrons, and dxy + dx²−y² − (dxz + dyz)/2 − dz² is −0.02, with z along the axis of Vzz. These counts move charge from anions to cations, so they compare only between sites with like neighbours, and to about 0.03 electron. A positive imbalance makes Vzz more positive, but uneven p orbitals, which aren't counted, often outweigh it.", "The gradient at Ni1, Ni2 and Ni3 is less sure than the known error says. In our repeats of gradients over 0.3 × 10²¹ V/m² that passed our other checks, our DFT code's and VASP's sizes differed by over a quarter at 17 of 48 sites of Ni and 12 of 44 of Ir, against 4% of all others.", "At Ca, Ni1, Ni2, Ni3, Ge1 and Ge2, a coarser mesh of k-points may change the gradient by up to a quarter, or by 0.04 × 10²¹ V/m² where it is small."]}, "run_times": {"this_property": ["Our DFT code, r²SCAN single point with electric field gradients (10 atoms, 2,400 k-points): 51 s on 16 vCPUs (AMD EPYC).", "Our DFT code, r²SCAN single point with electric field gradients (10 atoms, 1,152 k-points): 80 s on 4 vCPUs (AMD EPYC).", "Our DFT code, r²SCAN single point (10 atoms, 576 k-points): 52 s on 4 vCPUs (AMD EPYC).", "Together these used 22 vCPU-minutes."]}}